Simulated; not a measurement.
{"formula": "Mn2VGe", "space_group": "Fm-3m", "property": "plasma frequency and Fermi velocity", "method": {"name": "r²SCAN", "program": "The DFT code and BoltzTraP2 26.3.1", "known_error": "In our tests on 28 metals, its plasma frequencies missed the measured ones by 13% in the median and were mostly too high, most of all in the magnets Fe and FeSn, at 1.7 and 2.6 times the measured."}, "notes": ["BoltzTraP2 interpolated the bands from 328 irreducible k-points. The sums over the Fermi surface are at 300 K, without spin–orbit coupling. The plasma frequency is Drude's, unscreened. All electrons are taken to have one mean free path λ, which isn't calculated. Correlations that make electrons heavier are left out.", "These are the figures of the magnetic order that is given, and can change much with that order.", "The remaining notes are on the crystal's structure and ground state.", "r²SCAN can give a metal moments that are too large, or that the real one lacks, and can choose the wrong order.", "r²SCAN's large moments on Mn made several metals' volumes over 5% too large in our tests."], "values": {"plasma_frequency_eV": 2.78, "rms_fermi_velocity_1e5_m_per_s": 4.15, "resistivity_times_mean_free_path_1e-16_ohm_m2": 27.5, "spin_polarisation_of_current_percent": 69}, "structure": {"cell": {"a": 6.057}, "sites": [["Mn", "8c", 0.25, 0.25, 0.25], ["V", "4a", 0, 0, 0], ["Ge", "4b", 0.5, 0.5, 0.5]], "relaxed_in": "r²SCAN", "starting_structure": "a calculated one from the Materials Project"}, "ground_state": {"method": "r²SCAN", "program": "dft", "energy_above_hull_meV_per_atom": 0, "magnetic_order": "ferrimagnetic"}, "notes_on_the_results": {"notes": ["The mean plasma frequency is 2.55 eV for the majority spin and 1.09 eV for the minority spin, which add in squares. In these sums the two spins have 0.18 and 0.06 states per eV and atom, with root-mean-square velocities of 4.44 and 3.18 × 10⁵ m/s. With one relaxation time, the current's spin polarisation is 69%, in favour of the majority spin."]}, "run_times": {"this_property": ["r²SCAN single point with band energies, 5 runs (4 atoms, 16×16×16 k-mesh, spin-polarised): from 17 s (bands at 120 k-points) to 35 s (bands at 320 k-points) on 4 vCPUs (AMD EPYC), summing to 2.1 min.", "BoltzTraP2, band interpolation and Boltzmann transport, 3 runs (4 atoms, 7 bands): from 9 s (56 irreducible k-points) to 13 s (328 irreducible k-points) on 4 vCPUs (AMD EPYC), summing to 32 s.", "Together these used 10 vCPU-minutes."]}}